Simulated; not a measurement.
{"series": "Ions by the loss of OH2 from MCl2(OH2), in the gas", "what_changes": "the central atom, M", "about": "These values are gathered from the members' own records, and the series may have further members that aren't given here. A pair of members is compared in the methods that have both. The methods disagree on it if two put it in opposite orders, each by more than any stated margin, and it's otherwise too close to tell if one is within that margin. Signs are counted likewise. A percentage is null where the mean size is within the margin. Agreement between methods doesn't show that they're right.", "quantities": [{"quantity": "the threshold at 0 K of dissociative ionisation, in eV", "methods_and_checks": ["A threshold is the least energy that an electron has to bring for the parts at rest, with no barrier or resonance calculated, and a negative one means that the step gives out energy. Single points in PySCF, in a triple-zeta basis with diffuse functions (quadruple zeta for CCSD(T)), on ωB97X-D3(BJ) structures, with a shared spin–orbit shift and, unless the value is vertical, zero-point energy. A member may never have been made. Each ion has the lowest form that any start reached. Other isomers weren't searched for, and may lie lower. The check that follows covers only the members that are marked as within it. On 16 measured thresholds of dissociative ionisation (of halomethanes, three hydrides and three carbonyls), ωB97M-V is off by a mean of 0.25 eV (2.1%), which passes the limit of 3% that was set beforehand, as do its trends."], "members": [{"member": "e⁻ + CoCl2(OH2) → CoCl2⁺ + H2O + 2 e⁻", "ωB97M-V": 11.52, "PBE0-D3(BJ)": 11.08, "r²SCAN-D4": 10.64, "B2GP-PLYP-D3(BJ)": 11.33, "CCSD(T)": 11.33}, {"member": "e⁻ + NiCl2(OH2) → NiCl2⁺ + H2O + 2 e⁻", "note": "The methods disagree on the spin of NiCl2⁺: in CCSD(T) the quartet, at the neutral's structure, is 0.12 eV below the relaxed doublet that is given, in electronic energy. The methods disagree on the spin of NiCl2⁺: the quartet is lower in PBE0-D3(BJ) and r²SCAN-D4, by up to 0.57 eV. The relaxed NiCl2⁺ is taken as the doublet in every method. In ωB97M-V, NiCl2⁺ is a mixture of spins (⟨S²⟩ is 1.50, against 0.75 for a pure doublet), and no energy is corrected for that.", "ωB97M-V": 12.15, "PBE0-D3(BJ)": 11.99, "r²SCAN-D4": 12.07, "B2GP-PLYP-D3(BJ)": 12.23, "CCSD(T)": 12.35}, {"member": "e⁻ + ZnCl2(OH2) → ZnCl2⁺ + H2O + 2 e⁻", "ωB97M-V": 12.28, "PBE0-D3(BJ)": 11.96, "r²SCAN-D4": 11.82, "B2GP-PLYP-D3(BJ)": 12.23, "CCSD(T)": 12.32}, {"member": "e⁻ + BCl2(OH2) → BCl2⁺ + H2O + 2 e⁻", "ωB97M-V": 7.53, "PBE0-D3(BJ)": 7.82, "r²SCAN-D4": 7.84, "B2GP-PLYP-D3(BJ)": 7.57, "CCSD(T)": 7.64}, {"member": "e⁻ + AlCl2(OH2) → AlCl2⁺ + H2O + 2 e⁻", "ωB97M-V": 8.53, "PBE0-D3(BJ)": 8.76, "r²SCAN-D4": 8.81, "B2GP-PLYP-D3(BJ)": 8.6, "CCSD(T)": 8.64}, {"member": "e⁻ + GaCl2(OH2) → GaCl2⁺ + H2O + 2 e⁻", "ωB97M-V": 8.72, "PBE0-D3(BJ)": 8.75, "r²SCAN-D4": 8.9, "B2GP-PLYP-D3(BJ)": 8.68, "CCSD(T)": 8.7}, {"member": "e⁻ + InCl2(OH2) → InCl2⁺ + H2O + 2 e⁻", "ωB97M-V": 8.73, "PBE0-D3(BJ)": 8.73, "r²SCAN-D4": 8.9, "B2GP-PLYP-D3(BJ)": 8.72, "CCSD(T)": 8.73}, {"member": "e⁻ + SiCl2(OH2) → SiCl2⁺ + H2O + 2 e⁻", "ωB97M-V": 10.1, "PBE0-D3(BJ)": 9.95, "r²SCAN-D4": 9.82, "B2GP-PLYP-D3(BJ)": 9.92, "CCSD(T)": 10.03}, {"member": "e⁻ + GeCl2(OH2) → GeCl2⁺ + H2O + 2 e⁻", "ωB97M-V": 10.68, "PBE0-D3(BJ)": 10.57, "r²SCAN-D4": 10.56, "B2GP-PLYP-D3(BJ)": 10.6, "CCSD(T)": 10.65}, {"member": "e⁻ + SnCl2(OH2) → SnCl2⁺ + H2O + 2 e⁻", "ωB97M-V": 10.6, "PBE0-D3(BJ)": 10.48, "r²SCAN-D4": 10.5, "B2GP-PLYP-D3(BJ)": 10.59, "CCSD(T)": 10.62}], "agreement": {"margin": 0.05, "all methods": {"on_each_member's_sign": {"agree": 10, "disagree": 0}, "on_each_pair's_order": {"agree": 40, "disagree": 1, "too_close_to_tell": 4}}, "PBE0-D3(BJ) against ωB97M-V": {"on_each_member's_sign": {"agree": 10, "disagree": 0}, "on_each_pair's_order": {"agree": 41, "disagree": 0, "too_close_to_tell": 4}, "mean_difference": -0.075, "mean_absolute_difference_as_percent_of_the_mean_size": 1.8, "mean_absolute_difference_in_changes_between_members_as_percent_of_their_mean_size": 13.4}, "r²SCAN-D4 against ωB97M-V": {"on_each_member's_sign": {"agree": 10, "disagree": 0}, "on_each_pair's_order": {"agree": 43, "disagree": 1, "too_close_to_tell": 1}, "mean_difference": -0.098, "mean_absolute_difference_as_percent_of_the_mean_size": 2.8, "mean_absolute_difference_in_changes_between_members_as_percent_of_their_mean_size": 21.6}, "B2GP-PLYP-D3(BJ) against ωB97M-V": {"on_each_member's_sign": {"agree": 10, "disagree": 0}, "on_each_pair's_order": {"agree": 42, "disagree": 0, "too_close_to_tell": 3}, "mean_difference": -0.037, "mean_absolute_difference_as_percent_of_the_mean_size": 0.7, "mean_absolute_difference_in_changes_between_members_as_percent_of_their_mean_size": 5.6}, "CCSD(T) against ωB97M-V": {"on_each_member's_sign": {"agree": 10, "disagree": 0}, "on_each_pair's_order": {"agree": 42, "disagree": 0, "too_close_to_tell": 3}, "mean_difference": 0.017, "mean_absolute_difference_as_percent_of_the_mean_size": 0.8, "mean_absolute_difference_in_changes_between_members_as_percent_of_their_mean_size": 6.4}}}, {"quantity": "the threshold at 0 K of dissociative attachment, with the electron on what remains, in eV", "methods_and_checks": ["A threshold is the least energy that an electron has to bring for the parts at rest, with no barrier or resonance calculated, and a negative one means that the step gives out energy. Single points in PySCF, in a triple-zeta basis with diffuse functions (quadruple zeta for CCSD(T)), on ωB97X-D3(BJ) structures, with a shared spin–orbit shift and, unless the value is vertical, zero-point energy. A member may never have been made. Each ion has the lowest form that any start reached. Other isomers weren't searched for, and may lie lower. Thresholds of attachment aren't checked against measurements."], "members": [{"member": "e⁻ + CoCl2(OH2) → CoCl2⁻ + H2O", "note": "In the reference determinant of B2GP-PLYP-D3(BJ), CoCl2⁻ is a mixture of spins (⟨S²⟩ is 2.17, against 2.00 for a pure triplet), which makes B2GP-PLYP-D3(BJ) less sure.", "ωB97M-V": -1.84, "PBE0-D3(BJ)": -1.73, "r²SCAN-D4": -1.85, "B2GP-PLYP-D3(BJ)": -1.99, "CCSD(T)": -1.76}, {"member": "e⁻ + NiCl2(OH2) → NiCl2⁻ + H2O", "ωB97M-V": -2.19, "PBE0-D3(BJ)": -2.1, "r²SCAN-D4": -1.91, "B2GP-PLYP-D3(BJ)": -2.63, "CCSD(T)": -2.26}, {"member": "e⁻ + ZnCl2(OH2) → ZnCl2⁻ + H2O", "ωB97M-V": -0.55, "PBE0-D3(BJ)": -0.61, "r²SCAN-D4": -0.63, "B2GP-PLYP-D3(BJ)": -0.55, "CCSD(T)": -0.45}, {"member": "e⁻ + BCl2(OH2) → BCl2⁻ + H2O", "ωB97M-V": -1.1, "PBE0-D3(BJ)": -0.79, "r²SCAN-D4": -0.73, "B2GP-PLYP-D3(BJ)": -0.95, "CCSD(T)": -1.14}, {"member": "e⁻ + AlCl2(OH2) → AlCl2⁻ + H2O", "ωB97M-V": -1.63, "PBE0-D3(BJ)": -1.41, "r²SCAN-D4": -1.23, "B2GP-PLYP-D3(BJ)": -1.46, "CCSD(T)": -1.53}, {"member": "e⁻ + GaCl2(OH2) → GaCl2⁻ + H2O", "ωB97M-V": -2.52, "PBE0-D3(BJ)": -2.4, "r²SCAN-D4": -2.31, "B2GP-PLYP-D3(BJ)": -2.46, "CCSD(T)": -2.52}, {"member": "e⁻ + InCl2(OH2) → InCl2⁻ + H2O", "ωB97M-V": -2.67, "PBE0-D3(BJ)": -2.62, "r²SCAN-D4": -2.54, "B2GP-PLYP-D3(BJ)": -2.76, "CCSD(T)": -2.75}, {"member": "e⁻ + SiCl2(OH2) → SiCl2⁻ + H2O", "ωB97M-V": -0.6, "PBE0-D3(BJ)": -0.81, "r²SCAN-D4": -0.85, "B2GP-PLYP-D3(BJ)": -0.74, "CCSD(T)": -0.76}, {"member": "e⁻ + GeCl2(OH2) → GeCl2⁻ + H2O", "ωB97M-V": -0.87, "PBE0-D3(BJ)": -0.93, "r²SCAN-D4": -0.95, "B2GP-PLYP-D3(BJ)": -0.91, "CCSD(T)": -0.94}, {"member": "e⁻ + SnCl2(OH2) → SnCl2⁻ + H2O", "ωB97M-V": -0.94, "PBE0-D3(BJ)": -0.97, "r²SCAN-D4": -0.97, "B2GP-PLYP-D3(BJ)": -0.94, "CCSD(T)": -0.97}], "agreement": {"margin": 0.05, "all methods": {"on_each_member's_sign": {"agree": 10, "disagree": 0}, "on_each_pair's_order": {"agree": 39, "disagree": 4, "too_close_to_tell": 2}}, "PBE0-D3(BJ) against ωB97M-V": {"on_each_member's_sign": {"agree": 10, "disagree": 0}, "on_each_pair's_order": {"agree": 40, "disagree": 2, "too_close_to_tell": 3}, "mean_difference": 0.054, "mean_absolute_difference_as_percent_of_the_mean_size": 8.5, "mean_absolute_difference_in_changes_between_members_as_percent_of_their_mean_size": 18.9}, "r²SCAN-D4 against ωB97M-V": {"on_each_member's_sign": {"agree": 10, "disagree": 0}, "on_each_pair's_order": {"agree": 40, "disagree": 3, "too_close_to_tell": 2}, "mean_difference": 0.094, "mean_absolute_difference_as_percent_of_the_mean_size": 12.3, "mean_absolute_difference_in_changes_between_members_as_percent_of_their_mean_size": 27.5}, "B2GP-PLYP-D3(BJ) against ωB97M-V": {"on_each_member's_sign": {"agree": 10, "disagree": 0}, "on_each_pair's_order": {"agree": 40, "disagree": 1, "too_close_to_tell": 4}, "mean_difference": -0.048, "mean_absolute_difference_as_percent_of_the_mean_size": 8.3, "mean_absolute_difference_in_changes_between_members_as_percent_of_their_mean_size": 21.0}, "CCSD(T) against ωB97M-V": {"on_each_member's_sign": {"agree": 10, "disagree": 0}, "on_each_pair's_order": {"agree": 43, "disagree": 0, "too_close_to_tell": 2}, "mean_difference": -0.017, "mean_absolute_difference_as_percent_of_the_mean_size": 4.9, "mean_absolute_difference_in_changes_between_members_as_percent_of_their_mean_size": 10.8}}}]}